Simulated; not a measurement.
{"series": "desorption of a radical, as the reaction changes (crystal: InP; face: (110); cover of the other sites: none; other atom's group: nothing; at a surface In atom)", "what_changes": "the reaction", "about": "These values are gathered from the members' own records, and the series may have further members that aren't given here. A pair of members is compared in the methods that have both. The methods disagree on it if two put it in opposite orders, each by more than any stated margin, and it's otherwise too close to tell if one is within that margin. Signs are counted likewise. A percentage is null where the mean size is within the margin. Agreement between methods doesn't show that they're right.", "quantities": [{"quantity": "the desorption energy, in eV", "methods_and_checks": ["Plane-wave PAW DFT on slabs in the DFT code, with no zero-point terms. A learned potential proposed the structures, r²SCAN+rVV10 converged them, and any other method is a single point on those. Too few measurements were found to check this sort of step. Against the measured barrier to methyl's desorption from GaAs(001), whose face and coverage needn't be ours, r²SCAN+rVV10 was 0.37 eV too low (19% of its size). On the same structures the error was 0.26 eV (13%) in HSE06-D3(BJ), 0.36 eV (18%) in rev-vdW-DF2, 0.74 eV (38%) in RPBE. RPBE has no dispersion term, so can put a state that dispersion binds, as it does a large adsorbed molecule, far too high. The methods' agreement is therefore also counted without it."], "members": [{"member": "CH₃* → CH₃(g)", "r²SCAN+rVV10": 1.0, "HSE06-D3(BJ)": 1.09, "rev-vdW-DF2": 1.1, "RPBE": 0.73}, {"member": "Cl* → Cl(g)", "r²SCAN+rVV10": 2.53, "HSE06-D3(BJ)": 2.45, "rev-vdW-DF2": 2.43, "RPBE": 2.06}, {"member": "C₂H₅* → C₂H₅(g)", "r²SCAN+rVV10": 0.8, "HSE06-D3(BJ)": 0.89, "rev-vdW-DF2": 0.9, "RPBE": 0.44}, {"member": "H* → H(g)", "r²SCAN+rVV10": 1.36, "HSE06-D3(BJ)": 1.23, "rev-vdW-DF2": 1.4, "RPBE": 1.16}], "agreement": {"margin": 0.03, "all methods but RPBE": {"on_each_member's_sign": {"agree": 4, "disagree": 0}, "on_each_pair's_order": {"agree": 6, "disagree": 0}}, "all methods": {"on_each_member's_sign": {"agree": 4, "disagree": 0}, "on_each_pair's_order": {"agree": 6, "disagree": 0}}, "HSE06-D3(BJ) against r²SCAN+rVV10": {"on_each_member's_sign": {"agree": 4, "disagree": 0}, "on_each_pair's_order": {"agree": 6, "disagree": 0}, "mean_difference": -0.0075, "mean_absolute_difference_as_percent_of_the_mean_size": 6.9, "mean_absolute_difference_in_changes_between_members_as_percent_of_their_mean_size": 15.0}, "rev-vdW-DF2 against r²SCAN+rVV10": {"on_each_member's_sign": {"agree": 4, "disagree": 0}, "on_each_pair's_order": {"agree": 6, "disagree": 0}, "mean_difference": 0.035, "mean_absolute_difference_as_percent_of_the_mean_size": 6.0, "mean_absolute_difference_in_changes_between_members_as_percent_of_their_mean_size": 11.9}, "RPBE against r²SCAN+rVV10": {"on_each_member's_sign": {"agree": 4, "disagree": 0}, "on_each_pair's_order": {"agree": 6, "disagree": 0}, "mean_difference": -0.325, "mean_absolute_difference_as_percent_of_the_mean_size": 22.8, "mean_absolute_difference_in_changes_between_members_as_percent_of_their_mean_size": 16.2}}}]}